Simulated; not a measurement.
{"title": "Diffusion of O through MoSi₂, as an interstitial", "series": ["Light impurities in MoSi₂, between the sites", "O in silicides, between the sites"], "method": "Plane-wave PAW DFT in VASP 6.6.1, in a neutral periodic cell of the ideal crystal, of fixed size, with no spin–orbit coupling. The supercells have no spin, though PBEsol tested the guest's main structures for a moment. The learned potentials PET-MAD-S 1.6 and PET-OMAD-S 1.0 proposed structures and shaped the optimiser's steps, and give none of the values. r²SCAN relaxed them with quicker settings: a coarse 2×2×2 k-mesh, a smearing of 0.2 eV, a cutoff of 400 eV, and softer PAW datasets, some with fewer semicore shells. Those also gave the guest's force constants, by central differences with the host held still. Its final energies are single points at 500 eV, with the recommended or harder datasets, on a 4×4×4 mesh in the coarse mesh's density (Harris's energy), extrapolated from a smearing of 0.1 eV to none. For those each structure was given any symmetry that it had within 0.1 Å, and stretched to those datasets' lattice, which was relaxed at 800 eV. r²SCAN+rVV10, PBEsol and RPBE gave single points at those structures on the coarse mesh, stretched to each one's own lattice (for r²SCAN+rVV10 only to first order, by the pressure), and take r²SCAN's correction for the mesh and its force constants. Each relaxed its own gases and elements.", "search": "Between them the potentials found 17 forms and tried 166 paths. r²SCAN's runs on those that could matter numbered 13 for single points, 3 for relaxations and 7 for searches for saddles. Each new saddle that converged was followed down to its ends. Twenty random cases were searched again, harder and from another seed but with the same potentials. They gave no path that was over 0.02 eV (1%) lower. The guest may push out a host atom that stays near, but the crystal has no other defect. In a real film, grain boundaries are often much faster than the lattice.", "definitions": "A migration barrier is the highest saddle of the lowest path found on which the guest can travel without end in those directions, over its lowest form. Directions are on the conventional cell's three axes. The diffusivity is a lone interstitial's, from harmonic transition-state theory for each hop found, summed over the crystal's network of them. It counts only the guest's own vibrations, and leaves out the host's, tunnelling, recrossing, expansion, melting and changes of phase. The theory fails where a barrier is under a few kT, and an error of 0.1 eV is 0.75 decades at 400 °C. The activation energy and D₀ are those of the tangent to ln D against 1/kT. The permeability is the interstitials' steady flux times a film's thickness, with 1 bar of each named gas on one side and no guest on the other. It assumes a dilute solution, surfaces in equilibrium with the gases, and that no compound of the guest forms, so under a reactive gas it's only a coefficient, to be scaled down to the guest's real activity. A relaxation volume is the defect's swelling of the crystal at a fixed shape: the rise in the cell's pressure times its volume, over the bulk modulus for an even scaling of the perfect crystal. A free crystal's can differ much where the crystal is anisotropic or its atoms shift under pressure, and a small one even in sign. The strain energy is roughly what the even swelling would release, and hasn't been taken off.", "known_errors": "The main method was set against measurements of B, C, N or O in compounds: 1 of its activation energies was off by 8% (0.17 eV too high). That had too few cases for a verdict. Any other quantity here is unchecked. In tests, a still finer mesh moved barriers by up to 0.04 eV (3%) in eight cases, harder datasets at 600 eV by up to 0.01 eV (1%) in six, and a self-consistent density by as much in five. The fine mesh's own correction can be 0.2 eV (about 10%), so the path that the coarse one chose may not be quite the lowest. The cell's size wasn't tested. Relaxation volumes come from the coarse mesh, and were up to 12% off for five interstitials, and probably about 20% for copper's vacancy, though one doubtful test gave 50%. A hop that seemed to lie well under the highest had only one single point, which can miss its top.", "doubts": ["Some of these results are doubtful; see the notes after them."], "host": {"name": "MoSi₂", "structure": "tetragonal MoSi₂ type", "space_group": "I4/mmm (139)", "r²SCAN lattice constants, Å": [3.204, 3.204, 7.823], "r²SCAN bulk modulus, under a uniform stretch with no relaxation, GPa": 222, "supercell": "192 sites, about 15 Å or more from their images", "formation energy, eV per atom": {"r²SCAN": -0.46, "r²SCAN+rVV10": -0.49, "PBEsol": -0.6, "RPBE": -0.47}, "r²SCAN mean Bader charges, e": {"Mo": 0.13, "Si": -0.07}}, "traps": "In r²SCAN, the Mo vacancy binds this guest by 3.42 eV. In r²SCAN, the Si vacancy binds this guest by 2.09 eV. Such traps lower the effective diffusivity, but not the steady permeation by interstitials.", "values": {"migration barrier within the (0 0 1) plane, eV": {"static": {"r²SCAN": 0.9, "r²SCAN+rVV10": 0.91, "PBEsol": 0.92, "RPBE": 0.85}, "with zero-point energies": {"r²SCAN": 0.86, "r²SCAN+rVV10": 0.86, "PBEsol": 0.88, "RPBE": 0.82}}, "migration barrier in all three dimensions, eV": {"static": {"r²SCAN": 0.93, "r²SCAN+rVV10": 0.93, "PBEsol": 1.04, "RPBE": 0.98}, "with zero-point energies": {"r²SCAN": 0.9, "r²SCAN+rVV10": 0.9, "PBEsol": 1.01, "RPBE": 0.95}}, "agreement": "r²SCAN, r²SCAN+rVV10, PBEsol and RPBE put the lowest static barrier from 0.85 to 0.92 eV, a spread of 8% of r²SCAN's value.", "diffusivity in the fastest direction": {"direction, in r²SCAN at 400 °C": "within the (0 0 1) plane", "log₁₀ D, with D in m²/s": {"100 °C": {"r²SCAN": -17.9, "r²SCAN+rVV10": -18.0, "PBEsol": -18.4, "RPBE": -17.3}, "400 °C": {"r²SCAN": -12.5, "r²SCAN+rVV10": -12.5, "PBEsol": -12.8, "RPBE": -12.2}, "800 °C": {"r²SCAN": -9.9, "r²SCAN+rVV10": -10.0, "PBEsol": -10.2, "RPBE": -9.8}}, "activation energy at 400 °C, eV": {"r²SCAN": 0.9, "r²SCAN+rVV10": 0.91, "PBEsol": 0.93, "RPBE": 0.86}, "log₁₀ D₀ at 400 °C, with D₀ in m²/s": {"r²SCAN": -5.7, "r²SCAN+rVV10": -5.7, "PBEsol": -5.8, "RPBE": -5.8}}, "diffusivity in the slowest direction": {"direction, in r²SCAN at 400 °C": "along [0 0 1]", "log₁₀ D, with D in m²/s": {"100 °C": {"r²SCAN": -18.2, "r²SCAN+rVV10": -18.3, "PBEsol": -19.6, "RPBE": -18.7}, "400 °C": {"r²SCAN": -12.8, "r²SCAN+rVV10": -12.9, "PBEsol": -13.5, "RPBE": -12.9}, "800 °C": {"r²SCAN": -10.4, "r²SCAN+rVV10": -10.4, "PBEsol": -10.7, "RPBE": -10.4}}, "activation energy at 400 °C, eV": {"r²SCAN": 0.89, "r²SCAN+rVV10": 0.89, "PBEsol": 1.01, "RPBE": 0.94}, "log₁₀ D₀ at 400 °C, with D₀ in m²/s": {"r²SCAN": -6.2, "r²SCAN+rVV10": -6.2, "PBEsol": -5.9, "RPBE": -5.9}}, "log₁₀ of the permeability in the fastest direction, in atoms m⁻¹ s⁻¹": {"under O₂": {"100 °C": {"r²SCAN": -10.0, "r²SCAN+rVV10": -8.8, "PBEsol": -7.1, "RPBE": -13.1}, "400 °C": {"r²SCAN": 2.6, "r²SCAN+rVV10": 3.3, "PBEsol": 4.2, "RPBE": 0.9}, "800 °C": {"r²SCAN": 8.6, "r²SCAN+rVV10": 9.0, "PBEsol": 9.5, "RPBE": 7.5}}, "under H₂O and H₂": {"100 °C": {"r²SCAN": -38.3, "r²SCAN+rVV10": -37.1, "PBEsol": -37.4, "RPBE": -39.8}, "400 °C": {"r²SCAN": -11.9, "r²SCAN+rVV10": -11.2, "PBEsol": -11.5, "RPBE": -12.8}, "800 °C": {"r²SCAN": 0.5, "r²SCAN+rVV10": 0.9, "PBEsol": 0.7, "RPBE": -0.1}}}}, "the lowest form, in r²SCAN": {"form": "The guest lies 1.66 Å from the nearest site, which is one of Si.", "guest's nearest atoms' distances, Å": {"Si": [1.79, 1.79], "Mo": [2.05, 2.05]}, "guest's Bader charge, e": -1.64, "guest's Bader volume, Å³": 8.8, "quanta of the guest's vibrations, meV": [59, 62, 82], "relaxation volume, Å³": 10.5, "strain energy of the fixed cell, eV": 0.03, "atoms around the guest (x y z from it, Å)": "Si 0.00 1.72 -0.51; Si 0.00 -1.72 -0.51; Mo -1.80 0.00 0.97; Mo 1.80 0.00 0.97; Si 1.75 0.00 -1.84; Si -1.75 0.00 -1.84; Si 0.00 -1.57 2.22; Si 0.00 1.57 2.22; Mo 0.00 -1.59 -3.02; Mo 0.00 1.59 -3.02"}, "the highest saddle for travel within the (0 0 1) plane, in r²SCAN": {"on a hop in which": "the guest moves 1.45 Å", "form": "The guest lies 1.29 Å from the nearest site, which is one of Si.", "guest's nearest atoms' distances, Å": {"Si": [1.68, 1.8], "Mo": [2.04]}, "guest's Bader charge, e": -1.66, "guest's Bader volume, Å³": 9.3, "quanta of the guest's vibrations across the path, meV": [62, 79], "relaxation volume, Å³": 11.1, "strain energy of the fixed cell, eV": 0.03, "atoms around the guest (x y z from it, Å)": "Si 0.54 -1.59 -0.08; Si -1.15 0.45 -1.31; Mo -1.31 0.39 1.51; Si 0.60 2.24 0.02; Mo 2.12 0.45 1.36; Si 2.17 0.42 -1.33; Si 0.45 -1.17 2.67; Mo 0.54 -1.25 -2.62; Si -2.75 -1.19 0.09; Mo 0.49 2.02 -2.53; Si -1.16 -2.81 -1.29; Mo -1.13 -2.82 1.37; Si 0.47 1.99 2.64; Si -2.71 1.99 0.07"}, "the highest saddle for travel in all three dimensions, in r²SCAN": {"on a hop in which": "the guest moves 1.22 Å", "form": "The guest lies 1.31 Å from the nearest site, which is one of Si.", "guest's nearest atoms' distances, Å": {"Si": [1.63, 1.63]}, "guest's Bader charge, e": -1.72, "guest's Bader volume, Å³": 9.1, "quanta of the guest's vibrations across the path, meV": [35, 107], "relaxation volume, Å³": 9.6, "strain energy of the fixed cell, eV": 0.02, "atoms around the guest (x y z from it, Å)": "Si 1.02 -1.02 -0.77; Si -1.02 1.02 0.77; Mo -0.81 0.81 -1.96; Mo 0.81 -0.81 1.96; Si 0.83 2.47 -0.68; Si -2.47 -0.83 -0.68; Si 2.47 0.83 0.68; Si -0.83 -2.47 0.68; Mo 0.80 2.43 1.96; Mo -2.43 -0.80 1.96; Mo 2.43 0.80 -1.96; Mo -0.80 -2.43 -1.96; Si 0.79 -0.79 -3.25; Si -0.79 0.79 3.25"}, "path": {"about": "These hops can be repeated without end, with any steps between forms that differ by under 0.35 Å, which are taken to have no barrier and aren't listed. Energies here are r²SCAN's with the quicker settings, which can be 0.1 eV or more off, over form A, which is the lowest. A form with no energy wasn't fully relaxed in DFT, and its shape may be a learned potential's.", "forms": {"A": {"energy, eV": 0.0, "form": "The guest lies 1.66 Å from the nearest site, which is one of Si.", "guest's nearest atoms' distances, Å": {"Si": [1.79, 1.79], "Mo": [2.05, 2.05]}}, "B": {"energy, eV": 0.18, "form": "The guest lies 1.18 Å from the nearest site, which is one of Si.", "guest's nearest atoms' distances, Å": {"Si": [1.6, 1.75], "Mo": [1.99]}}}, "hops": [{"from": "A", "to": "B", "in which": "the guest moves 1.45 Å", "top, eV": 0.9}, {"from": "B", "to": "A", "in which": "the guest moves 1.45 Å", "top, eV": 0.9}]}, "notes_on_the_results": {"doubts": ["Vacancies' energies converge slowly with the cell's size in MoSi₂ and WSi₂. "]}, "run_times": ["a perfect crystal, relaxed in r²SCAN in VASP, 4 runs (1 to 3 atoms): 74 to 603 s each on 32 vCPUs (AMD EPYC, Intel Xeon).", "a perfect crystal, relaxed in PBEsol in VASP, 3 runs (1 to 3 atoms): 35 to 330 s each on 32 vCPUs (AMD EPYC).", "a perfect crystal, relaxed in RPBE in VASP, 3 runs (1 to 3 atoms): 33 to 336 s each on 32 vCPUs (AMD EPYC, Intel Xeon).", "a perfect crystal, relaxed in r²SCAN+rVV10 in VASP, 3 runs (1 to 3 atoms): 50 to 656 s each on 32 vCPUs (AMD EPYC).", "a reference gas, relaxed in r²SCAN in VASP, with its vibrations, 3 runs (2 to 3 atoms): 197 to 478 s each on 16 vCPUs (AMD EPYC).", "a reference gas, relaxed in PBEsol in VASP, with its vibrations, 3 runs (2 to 3 atoms): 195 to 297 s each on 16 vCPUs (AMD EPYC, Intel Xeon).", "a reference gas, relaxed in RPBE in VASP, with its vibrations, 3 runs (2 to 3 atoms): 90 to 297 s each on 16 vCPUs (AMD EPYC, Intel Xeon).", "a reference gas, relaxed in r²SCAN+rVV10 in VASP, with its vibrations, 3 runs (2 to 3 atoms): 550 to 1,077 s each on 16 vCPUs (AMD EPYC).", "single points in r²SCAN and r²SCAN+rVV10 in VASP, with Bader charges by critic2, and r²SCAN's levels on the fine mesh, 7 runs (192 to 193 atoms): 5,905 to 21,208 s each on 32 vCPUs (AMD EPYC, Intel Xeon).", "a PBEsol single point in VASP, on the coarse mesh, 7 runs (192 to 193 atoms): 1,662 to 2,838 s each on 16 vCPUs (AMD EPYC, Intel Xeon).", "a RPBE single point in VASP, on the coarse mesh, 7 runs (192 to 193 atoms): 1,788 to 3,538 s each on 16 vCPUs (AMD EPYC, Intel Xeon).", "a search for forms and paths with the learned potential PET-MAD-S 1.6, which only proposes structures (193 atoms): 4,795 s on 8 vCPUs (AMD EPYC).", "a search for forms and paths with the learned potential PET-OMAD-S 1.0, which only proposes structures (193 atoms): 2,179 s on 8 vCPUs (AMD EPYC).", "the choice of the next runs, with any further paths from the learned potential PET-MAD-S 1.6, 8 runs: 2 to 194 s each on 4 vCPUs (AMD EPYC).", "a r²SCAN single point in VASP, to screen a proposed structure, 13 runs (193 atoms): 1,588 to 2,916 s each on 16 vCPUs (AMD EPYC, Intel Xeon).", "a r²SCAN relaxation in VASP, with the guest's force constants, 3 runs (193 atoms): 6,611 to 10,981 s each on 32 vCPUs (AMD EPYC).", "a r²SCAN search for a saddle in VASP, with the guest's force constants and a descent to its ends, 6 runs (193 atoms): 9,458 to 24,489 s each on 32 vCPUs (AMD EPYC, Intel Xeon).", "a r²SCAN search for a saddle in VASP, from an elastic band, with the guest's force constants and a descent to its ends (193 atoms): 34,795 s on 32 vCPUs (Intel Xeon).", "PBEsol single points in VASP, with and without spin, 2 runs (193 atoms): 4,282 to 5,218 s each on 16 vCPUs (Intel Xeon)."]}